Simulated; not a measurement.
{"formula": "Hf4IrBi2", "space_group": "I4/mcm", "property": "optical response and colour of a metal", "method": {"name": "r²SCAN", "program": "dft", "known_error": "In our tests on 21 metals, its reflectance near 633 nm missed the measured one by 4 percentage points in the median, but by 19 to 28 in copper, TiN and AuAl₂, and in an earlier test by 38 in VN."}, "notes": ["The spectrum is that of independent particles, without local fields or spin–orbit coupling. The free electrons' damping isn't calculated, but taken as 0.1 eV. The transitions between bands are smeared by 0.1 eV, and their lifetimes, which would smooth peaks and dips, are left out.", "A reflectance is a flat surface's at normal incidence, and the colour is that of its mirror reflection in daylight. They and ε are means over polarisations. The film is free-standing and has that mean ε, and the sunlight is AM1.5G. The sphere is far smaller than the wavelength, and a value for a range is a mean over photon energy. The dip is the lowest clear local minimum from 390 to 750 nm, and its place is only rough.", "The lowest plasmon is taken as the first energy at which ε₁ rises through zero with an ε₂ under 2, or under 5 if that zero is sharp. The strongest peak of energy loss can lie far higher. Over 8 eV ε₁ often grazes zero, so the plasmon can be many eV wide, and another zero could have counted. Its energy hasn't been tested against measurement."], "structure": {"cell": {"a": 11.094, "c": 5.312}, "sites": [["Hf", "16k", 0.084, 0.2016, 0], ["Ir", "4a", 0, 0, 0.25], ["Bi", "8h", 0.1405, 0.6405, 0]], "relaxed_in": "r²SCAN", "starting_structure": "a guess, made by putting other elements into a structure that a learned potential had relaxed, and scaling its cell"}, "values": {"unscreened_plasma_energy_of_free_electrons_eV": 2.12, "least_unscreened_plasma_energy_over_polarisations_eV": 1.52, "polarisation_of_plasmon_and_onset": "along c", "lowest_plasmon_eV": 15.81, "interband_onset_eV": null, "reflectance_percent": {"450 nm": 45, "550 nm": 49, "633 nm": 49, "650 nm": 49}, "permittivity_at_633_nm": {"ε1": 8.6, "ε2": 21}, "dip_in_reflectance": {"wavelength_nm": 400, "reflectance_percent": 40}, "interband_ε2": {"0.5 eV": 37, "0.75 eV": 42, "1 eV": 26, "1.25 eV": 21, "1.5 eV": 21, "2 eV": 21, "3 eV": 12, "5 eV": 12}, "colour_CIELAB": {"L*": 75, "a*": -1, "b*": 5, "C*": 5}, "sunlight_absorbed_by_an_opaque_piece_percent": 49, "daylight_through_a_10_nm_film_percent": 23, "width_of_hyperbolic_range_eV": 0.0, "absorption_of_a_small_sphere_in_water_um2_per_um3": {"400 to 700 nm": 13, "700 to 1350 nm": 4.8}, "mean_interband_ε2_from_800_to_2500_nm": 29}, "ground_state": {"method": "r²SCAN", "program": "dft", "energy_above_hull_meV_per_atom": 0, "magnetic_order": "none"}, "notes_on_the_results": {"notes": ["The free electrons' plasma energy is 2.12 eV (1.5 across c and 3.0 along c). The plasmon is given for light polarised along c, where the crystal conducts best. That polarisation's ε₁ first rises through zero at 0.37 eV, but with an ε₂ of 70 that is too damped to count as a plasmon. The lowest zero that is sharp, or has little loss, is the plasmon at 15.81 eV.", "Up to 8 eV, the mean ε₂ of the transitions between bands has local peaks of 42 at 0.7 eV and 16 at 4.2 eV. For light polarised along c, the ε₂ of the transitions between bands is already over 1 at 0.3 eV, the lowest energy that is looked at, so no onset is given. A clear window, in which it stays under 1 just above the plasmon, is looked for only where the plasmon lies under 5 eV.", "At 633 nm, depending on the polarisation, it reflects 52% across c and 44% along c, a contrast of 8 points.", "The absorption of a small sphere of it in water has no strong, clear peak between 0.5 and 5 eV, but rises to 42 μm² per μm³ by 5 eV. The sphere's plasmon needs ε₁ near −3.5 and a small ε₂.", "From 4.23 eV to 4.69 eV, ε₁ is negative for one polarisation and positive for another, and that is the widest of several such stretches. But to count as hyperbolic it has to be larger in size than ε₂ in both, and no such range is 0.05 eV wide. Within that stretch it comes nearest at 4.38 eV, where ε is 1.7 + 15i across c and −1.8 + 16i along c."]}, "run_times": {"this_property": ["r²SCAN single point with independent-particle optics (14 atoms, 180 k-points, 90-point k-mesh for the optics, 295 bands, k·p interpolation between the k-points): 4.4 min on 4 vCPUs (Intel Xeon)."]}}